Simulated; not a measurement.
{"material": "amorphous Zn₅₇Al₁₈Si₁₈Sn₇ oxide", "nominal_atomic_percent": {"Al": 7.69, "O": 57.26, "Si": 7.69, "Sn": 2.99, "Zn": 24.36}, "how_its_cells_were_made": "The learned potential PET-MAD-S 1.6 cooled 6 melts of about 102 atoms (starting temperature 2700 to 3000 K) at 58 to 66 K/ps, with its pressure corrected to DFT's, to 45% of their starting temperature, and then to 300 K in a few ps. VASP, in r²SCAN+rVV10 without spin, then relaxed each glass's atoms and volume at 0 K. Springs kept the hot anions from pairing. So fast a quench leaves more disorder than a real glass has, and the composition may really crystallise or unmix.", "cell": "Number 6 of 6. One cell's values scatter about the glass's.", "atoms_in_the_cell": {"Al": 8, "O": 57, "Si": 7, "Sn": 3, "Zn": 25}, "structure": {"method": "A learned potential's quench, last relaxed in r²SCAN+rVV10 by our DFT code.", "cubic_cell_side_angstrom": 10.574, "positions_angstrom": {"Al": [[10.3, 10.32, 0.74], [4.71, 7.66, 6.74], [3.64, 7.26, 9.6], [9.18, 4.61, 8.15], [4.91, 10.57, 7.26], [7.29, 9.26, 6.04], [3.47, 10.34, 0.49], [7.28, 7.31, 3.35]], "O": [[1.57, 7.28, 4.26], [7.1, 6.51, 9.63], [3.69, 5.86, 0.04], [4.41, 6.63, 8.12], [2.8, 4.91, 3.98], [4.74, 4.23, 6.14], [2.69, 0.18, 9.52], [0.73, 2.87, 2.94], [10.18, 4.84, 4.28], [9.04, 7.85, 3.48], [4.08, 3.73, 1.42], [6.47, 7.73, 6.46], [8.91, 2.44, 4.02], [7.26, 8.83, 0.33], [1.77, 5.64, 6.74], [4.81, 1.04, 0.37], [0.96, 2.28, 8.54], [7.4, 1.14, 0.06], [3.29, 3.74, 8.77], [9.22, 6.23, 7.18], [2.95, 10.14, 4.77], [9.12, 10.11, 2.12], [1.9, 7.57, 9.33], [7.37, 5.82, 4.22], [4.01, 7.11, 5.26], [5.83, 2.84, 9.2], [1.55, 2.65, 5.92], [6.27, 0.72, 2.87], [8.36, 9.96, 4.76], [0.34, 9.79, 4.0], [7.02, 1.95, 5.98], [9.88, 3.53, 6.89], [3.81, 9.77, 2.23], [10.3, 0.91, 6.67], [2.39, 1.18, 1.65], [0.94, 6.06, 1.63], [6.04, 8.56, 3.32], [9.08, 4.18, 2.0], [0.83, 8.74, 7.15], [3.67, 6.75, 2.63], [4.19, 1.57, 7.08], [9.33, 7.05, 0.45], [7.42, 4.55, 7.33], [10.5, 1.51, 0.85], [4.24, 1.77, 4.06], [3.95, 9.13, 7.39], [6.02, 3.53, 3.1], [5.98, 0.24, 8.66], [0.07, 5.36, 9.13], [1.09, 9.32, 1.11], [8.2, 9.55, 7.46], [8.82, 3.7, 9.64], [7.02, 6.62, 1.7], [4.17, 8.66, 10.55], [9.6, 10.37, 9.69], [5.77, 10.15, 5.76], [1.52, 3.63, 0.63]], "Si": [[9.85, 3.54, 3.29], [1.21, 2.28, 1.48], [3.04, 6.58, 4.13], [0.39, 2.35, 7.03], [5.99, 1.34, 9.88], [9.4, 9.46, 3.6], [7.72, 7.25, 0.32]], "Sn": [[4.86, 10.27, 3.92], [2.72, 5.13, 1.64], [6.0, 3.14, 7.16]], "Zn": [[2.22, 9.3, 8.41], [0.02, 6.59, 3.26], [9.76, 5.02, 0.33], [7.24, 10.35, 1.57], [1.91, 10.08, 2.84], [4.74, 2.1, 2.14], [7.3, 6.59, 7.78], [7.26, 4.77, 2.5], [8.54, 5.35, 5.6], [4.8, 8.05, 1.73], [6.94, 2.16, 4.02], [1.46, 4.12, 9.23], [7.68, 9.74, 9.27], [10.06, 9.92, 7.82], [4.57, 4.14, 10.16], [9.17, 1.93, 10.0], [1.25, 4.52, 5.35], [1.52, 8.92, 5.39], [2.92, 1.84, 8.64], [3.45, 5.08, 7.32], [4.53, 3.84, 4.28], [0.59, 6.78, 7.76], [8.8, 1.29, 5.63], [0.73, 7.55, 0.32], [2.94, 1.47, 5.42]]}}, "density": {"method": "The volume that VASP's r²SCAN+rVV10 gave after the learned potential's quench.", "known_error": "It was 4% from the measured density (root mean square) in 45 oxide glasses and dense films.", "g_per_cm3": 4.66}, "thermal_conductivity": {"method": "Calculated by the harmonic theory of Allen and Feldman, in r²SCAN+rVV10 without spin, by our plane-wave PAW DFT code. That relaxed the cell's atoms again at its volume, to 0.003 eV/Å, and found its force constants by perturbation theory, at 500 eV and Γ. They were interpolated to 4×4×4 wavevectors, with the long-ranged forces of the Born charges. A mode's diffusivity sums its couplings to the others by the heat flux, and we gave that sum's delta function a Gaussian's standard deviation of 1.2 meV, which is four spacings of the lower half of the modes. The modes have Bose–Einstein statistics, and the structure is frozen at every temperature. Anharmonicity, the long free paths of sound waves, any electrons' heat and a film's interfaces are left out.", "known_error": "It usually reads low, and it failed its check on films. For about 55 bulk oxide glasses at room temperature, it gave a median 0.8 of the measured value, and 0.65 to 1.1 for eight in ten. About a quarter of those were measured as diffusivities, which we multiplied by our own heat capacities. For 19 oxide and nitride films the median was 0.8 too, but that range was 0.5 to 1.6, and it predicted the changes between one laboratory's films no better than assuming none. In–Zn and In–Ga–Zn oxides read 0.45 to 0.75, and no oxide of Hf or Zr could be checked. Other temperatures are nearly unchecked, and the cold values can be much lower still, as Si₃N₄'s was at 100 K.", "at_300_k_w_per_m_k": 0.75, "along_x_y_and_z_at_300_k_w_per_m_k": [0.721, 0.728, 0.801], "by_temperature_w_per_m_k": {"100 K": 0.425, "150 K": 0.559, "200 K": 0.648, "250 K": 0.708, "300 K": 0.75, "400 K": 0.803, "500 K": 0.833, "600 K": 0.851}}, "dielectric_response": {"method": "Perturbation theory in r²SCAN+rVV10 by our DFT code, on a shifted 2×2×2 mesh, with the ions' part from the harmonic modes at Γ. One soft mode can dominate that part in a cell.", "known_error": "These weren't themselves checked against measurements. In 356 oxide cells both constants were a median 2% above those of a method in VASP, whose static constant erred by about 25% against measured oxides. That one was 1.6 to 1.8 times too high for five of nine films with much La or Zr, and only 0.4 to 0.6 of the four highest measured constants, those of Nb₂O₅, SrTa₂O₆, LaLuO₃ and a bismuth borate.", "electronic_dielectric_constant": 3.42, "static_dielectric_constant": 11.1, "mean_born_charges_e": {"Al": 2.79, "O": -1.9, "Si": 3.17, "Sn": 3.82, "Zn": 2.1}}, "run_times": ["r²SCAN+rVV10 relaxation, perturbation theory with a field and Allen–Feldman sums in our DFT code (100 atoms): 523 s on 16 vCPUs (AMD EPYC)."]}